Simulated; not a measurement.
{"formula": "La2Zn4Ga3Al", "space_group": "P-4m2", "property": "orbital make-up of the electronic states", "method": {"name": "r²SCAN, with Löwdin's projections of the states", "program": "our DFT code", "known_error": "In our tests on 61 crystals, our DFT code and VASP agreed within 0.05 eV on a centre and 1 point on a share nine times in ten, but another choice of orbitals often changes a share by 10 to 60% of itself, and typically moves a centre by 0.1 eV, or by 0.3 for an early metal's d and 0.7 for a metal's p."}, "notes": ["Our DFT code projects the states on free atoms' orbitals, made orthogonal by Löwdin's method, and our own script averages over energy, so counts and shares are approximate.", "A shell's centre is the mean energy of the middle 80% of its filled states, over all its element's atoms, and its marks are the means around their 10% and 90% points. Its count includes its share of the bonds, so a formally empty shell has one too.", "In our tests against measurement (in arXiv:1505.05245 and arXiv:2007.11150), r²SCAN put the d states of Zn and Cd 1.6 to 3.2 eV too high.", "Energies are from the Fermi level, and states are counted down to −12 eV, or −17 for La 5d, Zn 3d, Ga 4s, Ga 4p and Al 3p. A shell may have gaps between its marks, so its centre is a mean and needn't be a level. Weight in a distant band can pull a mark far out, and the centre too.", "Densities of states are of both spins, and are converged to about 5%, except beside narrow peaks and in dips. Those at the Fermi level are averaged over about 0.1 eV, so beside a steep edge they take in its tail.", "The rest of the states lies in shells that aren't named, such as most elements' outer s, or in no orbital, as between the atoms. Most metals' empty p shells aren't projected on, so their neighbours' counts and shares take in part of that weight.", "The d shell of La is wide enough to take in part of the neighbours' states, so its weight in the filled states and at the Fermi level can be too high.", "The f shell of La is empty in the free atom, so its count is mixed in from other states, and its weight in the filled states and at the Fermi level depends much on the projection."], "values": {"filled_shells": {"La 5d": {"electrons_per_atom": 2.4, "centre_eV": -2.22, "lower_mark_eV": -6.8, "upper_mark_eV": -0.4}, "La 4f": {"electrons_per_atom": 0.2, "centre_eV": -1.58, "lower_mark_eV": -5.0, "upper_mark_eV": -0.2}, "Zn 3d": {"electrons_per_atom": 9.9, "centre_eV": -7.52, "lower_mark_eV": -7.9, "upper_mark_eV": -7.2}, "Ga 4s": {"electrons_per_atom": 1.3, "centre_eV": -6.51, "lower_mark_eV": -8.9, "upper_mark_eV": -2.6}, "Ga 4p": {"electrons_per_atom": 2.8, "centre_eV": -2.55, "lower_mark_eV": -6.6, "upper_mark_eV": -0.7}, "Al 3p": {"electrons_per_atom": 2.5, "centre_eV": -3.01, "lower_mark_eV": -7.8, "upper_mark_eV": -0.7}}, "states_at_the_fermi_level_per_eV_per_atom": 0.29, "mean_states_per_eV_per_atom_in_ranges_from_the_fermi_level": {"−1.5 to 0 eV": 0.51, "−0.3 to 0 eV": 0.34, "0 to 0.3 eV": 0.24, "0 to 1.5 eV": 0.31}, "shares_at_the_fermi_level_percent": {"La 5d": 38, "Ga 4p": 32, "Al 3p": 8, "La 4f": 5, "Ga 4s": 2, "Zn 3d": 2, "the rest": 12}, "states_at_the_fermi_level_per_eV_per_atom_of_its_element": {"La 5d": 0.55, "La 4f": 0.078, "Zn 3d": 0.013, "Ga 4s": 0.024, "Ga 4p": 0.31, "Al 3p": 0.23}}, "structure": {"cell": {"a": 4.273, "c": 10.69}, "sites": [["La", "2g", 0, 0.5, 0.2459], ["Zn", "1a", 0, 0, 0], ["Zn", "1b", 0.5, 0.5, 0], ["Zn", "2g", 0, 0.5, 0.6361], ["Ga", "1c", 0.5, 0.5, 0.5], ["Ga", "2g", 0, 0.5, 0.8685], ["Al", "1d", 0, 0, 0.5]], "relaxed_in": "r²SCAN", "starting_structure": "a calculated one from the Alexandria database"}, "ground_state": {"method": "r²SCAN", "program": "our DFT code", "energy_above_hull_meV_per_atom": 9, "magnetic_order": "none"}, "notes_on_the_results": {"notes": ["Within 1.5 eV of the Fermi level the density of states, per eV and atom and averaged over about 0.1 eV, is highest (0.76) at −1.30 eV. It stays above half of that from −1.88 to −0.43 eV, which reaches beyond those 1.5 eV. Within 1.5 eV of the Fermi level it is lowest (0.13) at +0.85 eV."]}, "run_times": {"this_property": ["Our DFT code, r²SCAN single point with density of states (10 atoms, 256 k-points, 1,350-point k-mesh for the density of states): 24 s on 16 vCPUs (AMD EPYC)."]}}